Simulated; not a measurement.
{"formula": "Cd6NiO8", "space_group": "Fm-3m", "property": "Bader charges", "method": {"name": "r²SCAN+U (U = 2.4 eV on Ni), with Bader's analysis of the density", "program": "our DFT code", "known_error": "In our tests on over 100 crystals, our DFT code's and VASP's mean charges of an element differed by 0.01 e in the median, and by about 0.3 e at most, in perchlorates, where our DFT code's match a calculation with all the electrons."}, "notes": ["Sites are numbered by element in the order of the structure's list, and are given only where an element's atoms differ by 0.05 e or more.", "A Bader charge is not an oxidation state: in a salt it's usually smaller, and in an alloy it also counts how the atoms share the space.", "Our own script averages the atoms' charges, and gives any maximum of the density on a bond between two like atoms of a non-metal or metalloid to those atoms.", "The remaining notes are on the crystal's structure and ground state.", "In a compound of low-spin Fe, Co or Ni without moments, the gap in r²SCAN+U can be too wide as well as too narrow."], "structure": {"cell": {"a": 9.232}, "sites": [["Cd", "24d", 0, 0.25, 0.25], ["Ni", "4a", 0, 0, 0], ["O", "8c", 0.25, 0.25, 0.25], ["O", "24e", 0.2068, 0, 0]], "relaxed_in": "r²SCAN+U (U = 2.4 eV on Ni)", "starting_structure": "a calculated one from the Open Quantum Materials Database"}, "values": {"mean_charges_e": {"Cd": 1.27, "Ni": 1.53, "O": -1.14}, "charges_of_unlike_sites_e": {"O1": -1.25, "O2": -1.11}, "mean_basin_volumes_Å3": {"Cd": 14.6, "Ni": 6.9, "O": 12.5}}, "ground_state": {"method": "r²SCAN+U", "program": "our DFT code", "energy_above_hull_meV_per_atom": 26, "magnetic_order": "none"}, "run_times": {"this_property": ["Our DFT code, r²SCAN+U single point with Bader charges (15 atoms, 6×6×6 k-mesh): 21 s on 4 vCPUs (Intel Xeon)."]}}